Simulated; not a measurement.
{"formula": "In2TeS4", "space_group": "I4/m", "property": "Seebeck coefficient against doping and temperature", "of": {"carriers": "holes"}, "method": {"name": "Boltzmann equation at a constant relaxation time, on HSE06's bands with spin–orbit coupling, as our own script fitted them to its levels and r²SCAN's", "program": "The DFT code and BoltzTraP2 26.3.1"}, "notes": ["BoltzTraP2 interpolated the bands from 352 k-points that symmetry leaves distinct, and misses further points near the edges by about 1 meV.", "Each mass is that of one parabolic band with as many holes and the same conductivity or Seebeck coefficient.", "The values without an axis are for grains of all orientations side by side.", "While one sign of carrier conducts, the coefficient depends on how the relaxation time changes with energy, and not on its length. The second set of values has scattering in proportion to the density of states, which in doped crystals missed measurements by more, nearly always falling short, and sometimes had the wrong sign.", "Doping only moves the Fermi level in the static crystal's bands, which is crude at 10²¹ per cm³. Phonon drag and polarons are left out, and whether the crystal can be so doped or so heated isn't calculated.", "The remaining notes are on the crystal's structure and ground state.", "The gap in r²SCAN+rVV10 is typically 20 to 30% too narrow, by our tests."], "caution": "Some of these results are doubtful; see the notes after them.", "values": {"net_doping_per_cm3": [1e+18, 1e+19, 1e+20, 1e+21], "seebeck_coefficient_microvolt_per_K": {"300 K": [744, 546, 349, 161], "600 K": [797, 599, 400, 201], "900 K": [816, 617, 418, 217]}, "seebeck_coefficient_with_scattering_by_density_of_states_microvolt_per_K": {"300 K": [684, 486, 292, 123], "600 K": [787, 588, 391, 202], "900 K": [829, 631, 433, 238]}, "seebeck_coefficient_by_axis_microvolt_per_K": {"a": {"300 K": [758, 560, 362, 170], "600 K": [802, 604, 405, 204], "900 K": [819, 620, 422, 220]}, "c": {"300 K": [717, 519, 322, 140], "600 K": [785, 587, 388, 192], "900 K": [808, 609, 411, 210]}}, "conductivity_over_relaxation_time_1e18_per_ohm_m_s": {"300 K": [0.011, 0.11, 1.1, 10], "600 K": [0.0085, 0.085, 0.85, 7.9], "900 K": [0.0068, 0.068, 0.68, 6.4]}, "conductivity_over_relaxation_time_by_axis_1e18_per_ohm_m_s": {"a": {"300 K": [0.011, 0.11, 1.1, 11], "600 K": [0.0091, 0.091, 0.91, 8.7], "900 K": [0.0074, 0.074, 0.74, 7.0]}, "c": {"300 K": [0.012, 0.11, 1.1, 9.1], "600 K": [0.0073, 0.073, 0.72, 6.5], "900 K": [0.0056, 0.056, 0.55, 5.1]}}, "fermi_level_below_the_valence_band_top_eV": {"300 K": [-0.16, -0.1, -0.04, 0.03], "600 K": [-0.38, -0.26, -0.14, -0.01], "900 K": [-0.61, -0.43, -0.25, -0.06]}, "conductivity_mass_in_electron_masses": {"300 K": [2.5, 2.5, 2.5, 2.7], "600 K": [3.3, 3.3, 3.3, 3.5], "900 K": [4.1, 4.1, 4.2, 4.4]}, "seebeck_mass_in_electron_masses": {"300 K": [7.0, 7.0, 7.0, 6.8], "600 K": [5.3, 5.3, 5.2, 4.8], "900 K": [4.0, 4.0, 4.0, 3.7]}, "highest_power_factor_over_relaxation_time_1e10_W_per_m_K2_s": {"300 K": 27, "600 K": 32, "900 K": 30}, "doping_at_that_power_factor_per_cm3": {"300 K": 9e+20, "600 K": 1e+21, "900 K": 1e+21}, "seebeck_coefficient_at_that_power_factor_microvolt_per_K": {"300 K": 167, "600 K": 201, "900 K": 217}, "gap_of_these_bands_eV": 2.42}, "structure": {"cell": {"a": 7.276, "c": 6.757}, "sites": [["In", "4d", 0, 0.5, 0.25], ["Te", "2a", 0, 0, 0], ["S", "8h", 0.1811, 0.3242, 0]], "relaxed_in": "r²SCAN+rVV10", "starting_structure": "a calculated one from the Alexandria database"}, "ground_state": {"method": "r²SCAN+rVV10", "program": "dft", "energy_above_hull_meV_per_atom": 48, "magnetic_order": "none"}, "notes_on_the_results": {"notes": ["The bands are r²SCAN's, corrected by a fit to HSE06's own levels at 54 k-points. Near the edges the fit misses a point that is left out of it by about 2 meV, on average.", "The bands have a gap of 2.42 eV, against a gap of 1.89 eV in r²SCAN with spin–orbit coupling.", "Within 0.3 eV of their top, the valence bands have maxima at a point near k = (0.01, 0, 0.57) (2 valleys) and at the zone-boundary point k = (0.5, 0.5, 0) (2 valleys, 0.01 eV lower). Here k is in the reciprocal axes of the conventional cell. Valleys with a barrier of under 15 meV between them count as one.", "The highest power factor is sought among the dopings of 10¹⁷ to 10²¹ per cm³ that give the coefficient the carriers' own sign, and leave the Fermi level within 0.5 eV of the gap. At 600 and 900 K it is still rising at one of those limits."], "on_the_method": {"known_error": "In our only tests with gaps over 1 eV in r²SCAN, on three oxides and TiCoSb, whose gaps reach 2.2 eV, it fell short of all 14 measured coefficients, typically by a third."}}, "run_times": {"this_property": ["r²SCAN single point, 2 runs (7 atoms): 4 s (4×4×4 k-mesh) and 7 s (6×6×6 k-mesh) on 4 vCPUs (AMD EPYC).", "r²SCAN single point with band energies, 5 runs (7 atoms, 4×4×4 k-mesh): from 5 s (bands at 15 k-points) to 11 s (bands at 55 k-points) on 4 vCPUs (AMD EPYC), summing to 34 s.", "r²SCAN+SOC single point with band energies, 5 runs (7 atoms, 4×4×4 k-mesh): from 7 s (bands at 17 k-points) to 22 s (bands at 112 k-points) on 16 vCPUs (AMD EPYC), summing to 72 s.", "r²SCAN+SOC single point with band energies, 2 runs (7 atoms, 4×4×4 k-mesh): 12 s (bands at 6 k-points) and 13 s (bands at 8 k-points) on 4 vCPUs (AMD EPYC).", "Gaussian-process model of a hybrid's correction to the bands, 3 runs: 1 to 2 s each on 4 vCPUs (AMD EPYC), summing to 5 s.", "HSE06+SOC single point with band energies, 2 runs (7 atoms, 3×3×3 k-mesh, light settings): 79 s (bands at 20 k-points) and 97 s (bands at 28 k-points) on 16 vCPUs (AMD EPYC).", "BoltzTraP2, band interpolation and Boltzmann transport (7 atoms, 6 bands, 352 irreducible k-points): 5 s on 4 vCPUs (AMD EPYC).", "BoltzTraP2, band interpolation and search for valleys (7 atoms, 6 bands, 352 irreducible k-points): 3 s on 4 vCPUs (AMD EPYC).", "Together these used 72 vCPU-minutes."]}}